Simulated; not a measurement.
{"formula": "La6As3Te2Se", "space_group": "C2/m", "property": "orbital make-up of the electronic states", "method": {"name": "r²SCAN+rVV10, with Löwdin's projections of the states", "program": "our DFT code", "known_error": "In our tests on 61 crystals, our DFT code and VASP agreed within 0.05 eV on a centre and 1 point on a share nine times in ten, but another choice of orbitals often changes a share by 10 to 60% of itself, and typically moves a centre by 0.1 eV, or by 0.3 for an early metal's d and 0.7 for a metal's p."}, "notes": ["Our DFT code projects the states on free atoms' orbitals, made orthogonal by Löwdin's method, and our own script averages over energy, so counts and shares are approximate.", "A shell's centre is the mean energy of the middle 80% of its filled states, over all its element's atoms, and its marks are the means around their 10% and 90% points. Its count includes its share of the bonds, so a formally empty shell has one too.", "Energies are from the Fermi level, and states are counted down to −12 eV, or −17 for La 5d, As 4s, As 4p, Te 5s, Te 5p and Se 4p. A shell may have gaps between its marks, so its centre is a mean and needn't be a level. Weight in a distant band can pull a mark far out, and the centre too.", "Densities of states are of both spins, and are converged to about 5%, except beside narrow peaks and in dips. Those at the Fermi level are averaged over about 0.1 eV, so beside a steep edge they take in its tail.", "The rest of the states lies in shells that aren't named, such as most elements' outer s, or in no orbital, as between the atoms. Most metals' empty p shells aren't projected on, so their neighbours' counts and shares take in part of that weight.", "The d shell of La is wide enough to take in part of the neighbours' states, so its weight in the filled states and at the Fermi level can be too high.", "The f shell of La is empty in the free atom, so its count is mixed in from other states, and its weight in the filled states and at the Fermi level depends much on the projection.", "These states are calculated without spin–orbit coupling, which would split Se 4p and Te 5p."], "structure": {"cell": {"a": 19.363, "b": 4.396, "c": 8.908, "beta": 104.29}, "sites": [["La", "4i", 0.1606, 0, 0.0985], ["La", "4i", 0.1682, 0, 0.5674], ["La", "4i", 0.494, 0, 0.7531], ["As", "2a", 0, 0, 0], ["As", "4i", 0.3324, 0, 0.6651], ["Te", "4i", 0.3337, 0, 0.1664], ["Se", "2c", 0, 0, 0.5]], "relaxed_in": "r²SCAN+rVV10", "starting_structure": "a calculated one from the Alexandria database"}, "values": {"filled_shells": {"La 5d": {"electrons_per_atom": 2.0, "centre_eV": null, "lower_mark_eV": null, "upper_mark_eV": -0.4}, "La 4f": {"electrons_per_atom": 0.2, "centre_eV": -2.28, "lower_mark_eV": -4.8, "upper_mark_eV": -0.2}, "As 4s": {"electrons_per_atom": 1.5, "centre_eV": -10.58, "lower_mark_eV": -10.7, "upper_mark_eV": -10.5}, "As 4p": {"electrons_per_atom": 3.8, "centre_eV": -2.61, "lower_mark_eV": -3.5, "upper_mark_eV": -2.2}, "Te 5s": {"electrons_per_atom": 1.6, "centre_eV": -12.0, "lower_mark_eV": -12.1, "upper_mark_eV": -11.7}, "Te 5p": {"electrons_per_atom": 4.4, "centre_eV": -3.73, "lower_mark_eV": -4.5, "upper_mark_eV": -2.5}, "Se 4p": {"electrons_per_atom": 4.6, "centre_eV": -4.05, "lower_mark_eV": -4.6, "upper_mark_eV": -3.0}}, "states_at_the_fermi_level_per_eV_per_atom": 0.42, "mean_states_per_eV_per_atom_in_ranges_from_the_fermi_level": {"−1.5 to 0 eV": 0.17, "−0.3 to 0 eV": 0.38, "0 to 0.3 eV": 0.42, "0 to 1.5 eV": 0.89}, "shares_at_the_fermi_level_percent": {"La 5d": 76, "La 4f": 12, "As 4p": 4, "Te 5p": 3, "Se 4p": 1, "the rest": 4}, "states_at_the_fermi_level_per_eV_per_atom_of_its_element": {"La 5d": 0.64, "La 4f": 0.1, "As 4s": 0.002, "As 4p": 0.062, "Te 5s": 0.002, "Te 5p": 0.07, "Se 4p": 0.06}}, "ground_state": {"method": "r²SCAN+rVV10", "program": "our DFT code", "energy_above_hull_meV_per_atom": 10, "magnetic_order": "none"}, "notes_on_the_results": {"notes": ["Part of La 5d lies far down, among the s bands, which pull its lower mark down to −8.4 eV, and can pull its centre too, which comes out at −3.03 eV, so neither is given as a value.", "Within 1.5 eV of the Fermi level the density of states, per eV and atom and averaged over about 0.1 eV, is highest (3.12) at the upper end of that range. Unaveraged, it is under 0.002, as in a gap or a very light band, from about −1.77 to −1.22 eV."]}, "run_times": {"this_property": ["Our DFT code, r²SCAN+rVV10 single point with density of states (12 atoms, 256 k-points, 1,800-point k-mesh for the density of states): 2.0 min on 16 vCPUs (AMD EPYC)."]}}